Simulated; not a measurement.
{"formula": "La5Mo4O16", "space_group": "P1", "property": "electronic permittivity and Born charges", "method": {"name": "HSE06 perturbation theory, with the ions held, on the structure from r²SCAN+U (U = 2.7 eV on Mo), in its magnetic order", "program": "dft", "known_error": "In our tests of HSE06 on 15 magnetic insulators, beside four in which it gave no value or didn't finish, the electronic permittivity was typically 6% from the measured one, and no crystal's mean error was much over 10%, except in two compounds of Eu, whose values were 20 and 51% too high, but no tested crystal had a moment on a 4d or 5d metal."}, "notes": ["The indices and the reflectance, at normal incidence, hold well below the gap and above the vibrations, and the polarisability is by Clausius and Mossotti's relation. A single permittivity is a mean over directions, and the single index and the reflectance follow from the mean electronic permittivity. The principal indices are listed lowest first, and the birefringence is their spread.", "Tensors have x along a and y in the plane of a and b, and a Born tensor is that of the atom at its site's listed position, with a row for each direction of the field. An element's sites are numbered in the structure's order.", "The structure's stability wasn't tested in HSE06.", "The remaining notes are on the crystal's structure and ground state.", "A U works against bonds between atoms of Mo or W, and favours moments in their place. There are such bonds in this crystal, whose energy above the hull may therefore be much too high, unless the competing phases have them too.", "The gap in r²SCAN+U may be too narrow, but a U on Mo or W can also open a gap in a crystal that is really a metal.", "r²SCAN+U can choose the wrong magnetic order, or give one to a crystal that really has none.", "With a U, an order of the d orbitals can distort a crystal far more than it really does."], "caution": "Some of these results are doubtful; see the notes after them.", "structure": {"cell": {"a": 5.651, "b": 5.66, "c": 10.48, "alpha": 93.53, "beta": 93.95, "gamma": 90.07}, "sites": [["La", "1a", 0, 0, 0], ["La", "1a", 0.0288, 0.5081, 0.724], ["La", "1a", 0.4713, 0.9701, 0.3087], ["La", "1a", 0.5137, 0.0232, 0.7135], ["La", "1a", 0.9593, 0.4819, 0.2972], ["Mo", "1a", 0.4331, 0.4351, 0.1132], ["Mo", "1a", 0.4952, 0.4946, 0.5087], ["Mo", "1a", 0.5557, 0.5557, 0.9021], ["Mo", "1a", 0.9942, 0.9929, 0.5083], ["O", "1a", 0.0701, 0.0762, 0.6816], ["O", "1a", 0.1837, 0.2827, 0.4627], ["O", "1a", 0.2096, 0.2101, 0.1811], ["O", "1a", 0.2219, 0.6846, 0.1478], ["O", "1a", 0.2907, 0.7744, 0.8675], ["O", "1a", 0.2978, 0.8085, 0.5057], ["O", "1a", 0.3038, 0.3085, 0.9426], ["O", "1a", 0.4511, 0.4511, 0.7038], ["O", "1a", 0.5411, 0.5436, 0.3144], ["O", "1a", 0.6822, 0.223, 0.1494], ["O", "1a", 0.6841, 0.6795, 0.07], ["O", "1a", 0.6902, 0.1784, 0.5094], ["O", "1a", 0.7736, 0.2905, 0.8684], ["O", "1a", 0.779, 0.7825, 0.8324], ["O", "1a", 0.8106, 0.7021, 0.5502], ["O", "1a", 0.9199, 0.9158, 0.3329]], "relaxed_in": "r²SCAN+U (U = 2.7 eV on Mo)", "starting_structure": "a calculated one from the Materials Project"}, "values": {"electronic_permittivity": 5.46, "refractive_index": 2.34, "principal_refractive_indices": [2.246, 2.365, 2.397], "birefringence": 0.151, "reflectance_below_the_gap": 0.161, "electronic_polarisability_Å3_per_formula_unit": 47.7, "electronic_permittivity_tensor": [[5.42, -0.19, -0.2], [-0.19, 5.38, -0.22], [-0.2, -0.22, 5.59]], "born_charges_e": [{"site": "La1", "mean": 4.52, "tensor": [[5.15, 0.14, 1.05], [0.12, 5.22, 0.98], [0.27, 0.27, 3.19]]}, {"site": "La2", "mean": 4.45, "tensor": [[5.02, -0.25, -0.24], [-0.43, 3.79, -0.09], [-0.35, 0.61, 4.56]]}, {"site": "La3", "mean": 4.48, "tensor": [[3.66, -0.19, 0.01], [-0.02, 4.97, -0.37], [0.59, -0.45, 4.82]]}, {"site": "La4", "mean": 4.46, "tensor": [[3.73, -0.08, 0.06], [0, 4.93, -0.4], [0.72, -0.53, 4.71]]}, {"site": "La5", "mean": 4.48, "tensor": [[5.12, -0.33, -0.19], [-0.62, 3.69, -0.07], [-0.27, 0.55, 4.64]]}, {"site": "Mo1", "mean": 5.0, "tensor": [[5.0, -0.9, -0.1], [-0.8, 4.85, -0.1], [-0.47, -0.48, 5.17]]}, {"site": "Mo2", "mean": 3.32, "tensor": [[3.14, 0.29, -0.32], [0.18, 3.14, -0.5], [-0.19, -0.41, 3.67]]}, {"site": "Mo3", "mean": 3.9, "tensor": [[4.28, -0.98, 0.4], [-0.89, 4.21, 0.35], [0.47, 0.44, 3.2]]}, {"site": "Mo4", "mean": 7.09, "tensor": [[7.47, 0.53, 0.06], [-0.71, 6.86, 0.05], [0.19, 0.08, 6.94]]}, {"site": "O1", "mean": -2.86, "tensor": [[-2.33, 0.09, -0.39], [0.13, -2.38, -0.62], [-0.6, -0.78, -3.86]]}, {"site": "O2", "mean": -2.77, "tensor": [[-2.89, -1.28, 0.07], [-1.12, -3.41, 0.65], [-0.2, 0.43, -2.02]]}, {"site": "O3", "mean": -2.8, "tensor": [[-2.92, -0.45, 0.2], [-0.44, -2.93, 0.3], [0.73, 0.84, -2.54]]}, {"site": "O4", "mean": -2.56, "tensor": [[-2.84, 1.23, 0.43], [0.77, -2.74, -0.37], [0.99, -1.08, -2.09]]}, {"site": "O5", "mean": -2.58, "tensor": [[-2.87, 0.61, -0.24], [1.19, -2.78, 0.07], [-0.9, 0.57, -2.09]]}, {"site": "O6", "mean": -2.76, "tensor": [[-3.58, 1.18, 0.12], [1.63, -2.78, 0.07], [0.06, 0.01, -1.93]]}, {"site": "O7", "mean": -1.82, "tensor": [[-1.92, -0.79, -0.61], [-0.79, -1.88, -0.54], [-0.3, -0.25, -1.68]]}, {"site": "O8", "mean": -2.69, "tensor": [[-1.96, 0.2, 0.29], [0.19, -1.93, 0.23], [0.02, -0.08, -4.18]]}, {"site": "O9", "mean": -2.69, "tensor": [[-2.0, 0.19, 0.24], [0.18, -1.92, 0.18], [0.07, -0.02, -4.14]]}, {"site": "O10", "mean": -2.54, "tensor": [[-2.8, 0.72, -0.43], [1.17, -2.69, 0.38], [-1.12, 0.92, -2.13]]}, {"site": "O11", "mean": -1.81, "tensor": [[-1.78, -0.61, -0.51], [-0.62, -1.72, -0.44], [-0.52, -0.45, -1.93]]}, {"site": "O12", "mean": -2.76, "tensor": [[-3.55, 1.18, 0.04], [1.66, -2.8, 0.04], [0, -0.05, -1.93]]}, {"site": "O13", "mean": -2.6, "tensor": [[-2.9, 1.23, 0.13], [0.64, -2.83, -0.18], [0.65, -0.9, -2.08]]}, {"site": "O14", "mean": -2.87, "tensor": [[-3.05, -0.47, 0.13], [-0.45, -3.06, 0.24], [0.88, 1.01, -2.49]]}, {"site": "O15", "mean": -2.75, "tensor": [[-2.82, -1.37, 0.13], [-1.14, -3.41, 0.65], [-0.17, 0.43, -2.02]]}, {"site": "O16", "mean": -2.85, "tensor": [[-2.37, 0.12, -0.32], [0.17, -2.41, -0.51], [-0.53, -0.71, -3.78]]}]}, "ground_state": {"method": "r²SCAN+U", "program": "dft", "energy_above_hull_meV_per_atom": 19, "magnetic_order": "ferrimagnetic"}, "notes_on_the_results": {"notes": ["Those differ slightly, which adds to the error of any difference between the runs, and can by itself fail a check.", "The field's first k-mesh was too coarse, so HSE06's response is from a finer one.", "Where the gap without exact exchange is narrow or closed, as it is here, HSE06's electronic permittivity can be far off.", "The remaining notes are on the crystal's structure and ground state.", "The crystal's relaxation began in space group P-1 with 25 atoms in the primitive cell, and didn't keep that symmetry."]}, "run_times": {"this_property": ["HSE06 single point (25 atoms, 16 k-points, spin-polarised): 9.2 min on 16 vCPUs (AMD EPYC).", "HSE06 DFPT permittivity and Born charges with their ground state, 2 runs (25 atoms, spin-polarised): 40 min (16 k-points) and 2.7 h (60 k-points) on 32 vCPUs (AMD EPYC).", "PBEsol+U single point, 4 runs (spin-polarised): from 18 s (50 atoms, 16 k-points) to 1.8 min (50 atoms, 60 k-points) on 16 vCPUs (AMD EPYC), summing to 3.5 min.", "PBEsol+U search for the lowest filling of the orbitals (50 atoms, 8 k-points, spin-polarised, light settings): 6.5 min on 16 vCPUs (AMD EPYC).", "PBEsol+U single point with band energies, 2 runs (25 atoms, 120 k-points, spin-polarised): 71 s (bands at 53 k-points) and 94 s (bands at 107 k-points) on 16 vCPUs (AMD EPYC).", "PBEsol+U DFPT permittivity and Born charges with their ground state (25 atoms, 16 k-points, spin-polarised): 3.8 min on 16 vCPUs (AMD EPYC).", "PBEsol+U DFPT permittivity and Born charges with their ground state (25 atoms, 50 k-points, further k-points of its own for the field's response, spin-polarised): 2.9 min on 16 vCPUs (AMD EPYC).", "Together these used 115 vCPU-hours."]}}